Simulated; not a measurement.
{"series": "Splitting the dimer of GaCl2Z, in the gas", "what_changes": "the ligand Z", "about": "These values are gathered from the members' own records, and the series may have further members that aren't given here. A pair of members is compared in the methods that have both. The methods disagree on it if two put it in opposite orders, each by more than any stated margin, and it's otherwise too close to tell if one is within that margin. Signs are counted likewise. A percentage is null where the mean size is within the margin. Agreement between methods doesn't show that they're right.", "quantities": [{"quantity": "the reaction's enthalpy at 298 K, in kJ/mol", "methods_and_checks": ["Single points, in Gaussian bases, on PBE0-D3(BJ) structures, with shared vibrational and spin–orbit terms. CCSD(T) is in a triple-zeta basis, with MP2's correction to quadruple zeta. A member may never have been made. The check that follows covers only the members that are marked as within it. On 20 measured enthalpies of splitting dimers (halides of Li, Na, K, Al, Ga, In, Sn and Fe, and Al2Me6), ωB97M-V is off by a mean of 5 kJ/mol (3.1%), and passes the marks that were set beforehand."], "members": [{"member": "GaHCl2 (Z = H)", "note": "The dimer is bridged by 2 Cl.", "ωB97M-V": 97.1, "PBE0-D3(BJ)": 99.0, "r²SCAN-D4": 101.6, "ωB97M(2)": 98.4, "CCSD(T)": 97.5}, {"member": "GaMeCl2 (Z = Me)", "note": "It's within the check. The dimer is bridged by 2 Cl.", "ωB97M-V": 101.0, "PBE0-D3(BJ)": 101.9, "r²SCAN-D4": 104.0, "ωB97M(2)": 101.8, "CCSD(T)": 100.9}, {"member": "GaEtCl2 (Z = Et)", "note": "It's within the check. The dimer is bridged by 2 Cl.", "ωB97M-V": 107.4, "PBE0-D3(BJ)": 108.2, "r²SCAN-D4": 109.1, "ωB97M(2)": 107.6, "CCSD(T)": 106.9}, {"member": "Ga(vinyl)Cl2 (Z = vinyl, vinyl)", "note": "The dimer is bridged by 2 Cl.", "ωB97M-V": 90.6, "PBE0-D3(BJ)": 92.3, "r²SCAN-D4": 93.7, "ωB97M(2)": 91.7, "CCSD(T)": 91.4}, {"member": "GaFCl2 (Z = F)", "note": "It's within the check. The dimer is bridged by 2 F.", "ωB97M-V": 159.3, "PBE0-D3(BJ)": 150.0, "r²SCAN-D4": 161.8, "ωB97M(2)": 158.6, "CCSD(T)": 162.3}, {"member": "GaCl2Br (Z = Br)", "note": "It's within the check. The dimer is bridged by 2 Cl.", "ωB97M-V": 92.1, "PBE0-D3(BJ)": 93.9, "r²SCAN-D4": 94.4, "ωB97M(2)": 93.8, "CCSD(T)": 93.0}, {"member": "GaCl2I (Z = I)", "note": "It's within the check. The dimer is bridged by 2 Cl.", "ωB97M-V": 90.6, "PBE0-D3(BJ)": 92.4, "r²SCAN-D4": 91.1, "ωB97M(2)": 92.3, "CCSD(T)": 91.1}, {"member": "GaCl2(NH2) (Z = NH2, amido)", "note": "The dimer is bridged by 2 NH2.", "ωB97M-V": 225.3, "PBE0-D3(BJ)": 229.5, "r²SCAN-D4": 230.2, "ωB97M(2)": 230.7, "CCSD(T)": 233.2}, {"member": "GaCl2(NMe2) (Z = NMe2, dimethylamido)", "note": "The dimer is bridged by 2 NMe2.", "ωB97M-V": 238.8, "PBE0-D3(BJ)": 232.6, "r²SCAN-D4": 233.5, "ωB97M(2)": 244.1, "CCSD(T)": 247.0}, {"member": "GaCl2(NEtMe) (Z = NEtMe, ethylmethylamido)", "note": "The dimer is bridged by 2 NEtMe.", "ωB97M-V": 244.0, "PBE0-D3(BJ)": 236.2, "r²SCAN-D4": 237.0, "ωB97M(2)": 247.5, "CCSD(T)": 249.6}, {"member": "GaCl2(NEt2) (Z = NEt2, diethylamido)", "note": "The dimer is bridged by 2 NEt2.", "ωB97M-V": 245.8, "PBE0-D3(BJ)": 236.8, "r²SCAN-D4": 236.8, "ωB97M(2)": 247.9, "CCSD(T)": 249.4}, {"member": "GaCl2(OH) (Z = OH, hydroxo)", "note": "The dimer is bridged by 2 OH.", "ωB97M-V": 199.9, "PBE0-D3(BJ)": 194.4, "r²SCAN-D4": 200.0, "ωB97M(2)": 200.3, "CCSD(T)": 203.8}, {"member": "GaCl2(OMe) (Z = OMe, methoxo)", "note": "The dimer is bridged by 2 OMe.", "ωB97M-V": 223.4, "PBE0-D3(BJ)": 215.3, "r²SCAN-D4": 220.1, "ωB97M(2)": 225.3, "CCSD(T)": 229.9}, {"member": "GaCl2(OiPr) (Z = OiPr, isopropoxo)", "note": "The dimer is bridged by 2 OiPr.", "ωB97M-V": 241.0, "PBE0-D3(BJ)": 232.2, "r²SCAN-D4": 234.8, "ωB97M(2)": 239.5, "CCSD(T)": 243.8}, {"member": "GaCl2(OtBu) (Z = OtBu, tert-butoxo)", "note": "The dimer is bridged by 2 OtBu.", "ωB97M-V": 249.9, "PBE0-D3(BJ)": 240.1, "r²SCAN-D4": 241.1, "ωB97M(2)": 247.4, "CCSD(T)": 251.2}, {"member": "GaCl2(SH) (Z = SH, sulfanyl)", "note": "The dimer is bridged by 2 SH.", "ωB97M-V": 119.9, "PBE0-D3(BJ)": 130.3, "r²SCAN-D4": 125.4, "ωB97M(2)": 122.9, "CCSD(T)": 121.5}, {"member": "GaCl2(SMe) (Z = SMe, methanethiolato)", "note": "The dimer is bridged by 2 SMe.", "ωB97M-V": 154.8, "PBE0-D3(BJ)": 164.9, "r²SCAN-D4": 159.0, "ωB97M(2)": 159.4, "CCSD(T)": 158.4}, {"member": "GaCl2(OAc) (Z = OAc, acetato)", "note": "The dimer is bridged by 2 OAc.", "ωB97M-V": 110.5, "PBE0-D3(BJ)": 105.8, "r²SCAN-D4": 105.6, "ωB97M(2)": 103.3, "CCSD(T)": 106.9}], "agreement": {"margin": 4.0, "all methods": {"on_each_member's_sign": {"agree": 18, "disagree": 0}, "on_each_pair's_order": {"agree": 133, "disagree": 1, "too_close_to_tell": 19}}, "PBE0-D3(BJ) against ωB97M-V": {"on_each_member's_sign": {"agree": 18, "disagree": 0}, "on_each_pair's_order": {"agree": 137, "disagree": 1, "too_close_to_tell": 15}, "mean_difference": -1.98, "mean_absolute_difference_as_percent_of_the_mean_size": 3.4, "mean_absolute_difference_in_changes_between_members_as_percent_of_their_mean_size": 10.0}, "r²SCAN-D4 against ωB97M-V": {"on_each_member's_sign": {"agree": 18, "disagree": 0}, "on_each_pair's_order": {"agree": 137, "disagree": 0, "too_close_to_tell": 16}, "mean_difference": -0.678, "mean_absolute_difference_as_percent_of_the_mean_size": 2.6, "mean_absolute_difference_in_changes_between_members_as_percent_of_their_mean_size": 7.7}, "ωB97M(2) against ωB97M-V": {"on_each_member's_sign": {"agree": 18, "disagree": 0}, "on_each_pair's_order": {"agree": 137, "disagree": 0, "too_close_to_tell": 16}, "mean_difference": 1.17, "mean_absolute_difference_as_percent_of_the_mean_size": 1.5, "mean_absolute_difference_in_changes_between_members_as_percent_of_their_mean_size": 4.4}, "CCSD(T) against ωB97M-V": {"on_each_member's_sign": {"agree": 18, "disagree": 0}, "on_each_pair's_order": {"agree": 139, "disagree": 0, "too_close_to_tell": 14}, "mean_difference": 2.58, "mean_absolute_difference_as_percent_of_the_mean_size": 1.8, "mean_absolute_difference_in_changes_between_members_as_percent_of_their_mean_size": 4.7}}}]}